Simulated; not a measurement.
{"material": "Mo(110) on LiTaO₃(10−10) (lithium niobate structure)", "family": "metal films on oxides and halides", "design": {"metal": "Mo(110)", "substrate": "LiTaO3(10-10)"}, "interface": "Mo(110) on LiTaO₃(10−10) (lithium niobate structure)", "metal_structure": "bcc", "model": "A clean film on a clean face, at 0 K. It is strained to a common cell with at least six of its atoms to a layer, and never to a smaller one or a multiple of that, even where the two lattices match, so it usually meets the face at many different sites. The work of adhesion is the work to part them, or twice the metal's surface energy if that is less. The contact angle follows from it by the Young–Dupré equation.", "method": "r²SCAN+rVV10 with PAW at 450 eV, in the DFT code. The learned potential PET-MAD searched for the face's reconstruction and the film's placing, and DFT relaxed the lowest that it found, with the ceramic's lower half held and the film's outer layers rigid. There is no dipole correction. Each material's crystal and surface energy, and an insulator's band edges, were calculated once beforehand, and aren't among this design's timed runs.", "check_against_measurements": {"summary": "The work of adhesion was compared with published wetting, mostly read at second hand (Harding 1970, Ogino 1973, Li 1992, Gladkikh 2015, and others). Nearly all is of liquid drops, whose works were divided by 0.78, the median ratio of the liquids' measured tensions to the calculated surface energies. On 46 pairs, changes were 0.73 J/m² off, against 0.84 for predicting none, but changes of substrate alone were no better than predicting none, and Fe, Co and Ni on silica came out about 1 J/m² too low. So the least change is supported only for a change of metal. A single contact angle, fitted to all pairs, does better, at 0.60. Pairs that reacted in the laboratory were left out, though some are allowed here, such as Ti on MgO. The angle was not scored, and the height and the barrier are unchecked. Three pairs that were found later, on Y₂O₃ and BaTiO₃, were missed by 0.4 to 0.6 J/m², and leave those figures nearly as they are. Only 16 of the listed crystals were compared, so the rest are unchecked, as are films of Sb, Bi and compounds.", "properties": {"work of adhesion": {"bar": "missed, with an error in a change of 0.73 J/m² where at most 0.45 was allowed, and 73% of signs right where 80% were needed", "least_change_taken_as_resolved": "0.8 J/m²"}}, "failed": {"a work of adhesion's change between two substrates": "an error in a change of 0.68 J/m², against a bar of 0.45 and 0.60 for predicting no change"}}, "known_limit": "The work to part is the strained film's, while the metal's surface energy is the unstrained one. The contact angle, the cap on the work of adhesion and any interface energy therefore mix the two, and may be biased where the strain changes the film's area by over 5%, as it does in this cell. The size of that bias wasn't calculated.", "warnings": ["A barrier below about 1 eV may be no barrier at all, since r²SCAN's Fermi level stops near its own conduction edge, which lies up to 0.8 eV below HSE06's.", "There is no Hubbard U, and no spin unless the metal is a magnet, so electrons that pass to the oxide's cations are poorly described."], "work_of_adhesion_J_per_m2": 1.79, "work_to_part_J_per_m2": 1.79, "work_to_part_before_sides_relax_J_per_m2": 3.09, "work_to_part_by_PET_MAD_J_per_m2": 1.24, "given_back_as_sides_relax_J_per_m2": {"film": 0.23, "ceramic": 1.07}, "contact_angle_degrees": 118, "metal_surface_energy_J_per_m2": 3.37, "ceramic_surface_energy_mean_of_both_faces_J_per_m2": 1.66, "first_layer_above_highest_ceramic_atom_angstrom": 1.55, "first_layer_to_nearest_ceramic_atom": {"Mo–O": {"least_angstrom": 2.04, "mean_angstrom": 2.38, "film_atoms": 11, "film_atoms_near_the_least": 9, "near_means_within_angstrom": 0.35}, "Mo–Li": {"least_angstrom": 2.71, "mean_angstrom": 3.37, "film_atoms": 11, "film_atoms_near_the_least": 5, "near_means_within_angstrom": 0.35}, "Mo–Ta": {"least_angstrom": 2.62, "mean_angstrom": 3.25, "film_atoms": 11, "film_atoms_near_the_least": 2, "near_means_within_angstrom": 0.35}}, "in_the_top_angstrom_of_a_cell_of_the_bare_face": "4 O and 2 Li", "area_angstrom2": 70.4, "film_principal_strains": [-0.0187, -0.0666], "angle_as_laid_between_film_shortest_in_plane_bond_and_face_shortest_repeat_degrees": 28.3, "k_mesh": [5, 2, 1], "electron_barrier_with_HSE06_edges_eV": 0.93, "ceramic_HSE06_gap_on_its_mesh_eV": 5.48, "barrier_range_over_the_middle_atoms_eV": 0.73, "barrier_definition": "The bulk's HSE06 conduction edge, lined up on the electrostatic potential at the slab's middle atoms, less the slab's r²SCAN+rVV10 Fermi level. The range is the span of those atoms' line-ups. That span is between single sites of a thin, relaxed slab, and isn't the mean's error. In 173 test designs the innermost atoms alone moved the mean by at most about 0.25 eV.", "bulk_HSE06_and_r2SCAN_edges_seconds_on_16_CPUs": 25, "crystals": ["LiTaO₃ is indexed in R3c, with a = 5.116 Å, c = 13.763 Å, as DFT relaxed it. It started from the Crystallography Open Database's entry 2101846, which PET-MAD relaxed first."], "structure_relaxed_by_PET_MAD": {"cell_angstrom": [[-1.782, 4.795, 0.0], [-12.901, -4.795, 0.0], [0.0, 0.0, 28.506]], "elements": ["O", "O", "O", "O", "Li", "Li", "Ta", "Ta", "O", "O", "O", "O", "O", "O", "Li", "Li", "Ta", "Ta", "O", "O", "O", "O", "O", "O", "Li", "Li", "Ta", "Ta", "O", "O", "O", "O", "O", "O", "Li", "Li", "Ta", "Ta", "O", "O", "O", "O", "O", "O", "Li", "Li", "Ta", "Ta", "O", "O", "O", "O", "O", "O", "Li", "Li", "Ta", "Ta", "O", "O", "Mo", "Mo", "Mo", "Mo", "Mo", "Mo", "Mo", "Mo", "Mo", "Mo", "Mo", "Mo", "Mo", "Mo", "Mo", "Mo", "Mo", "Mo", "Mo", "Mo", "Mo", "Mo", "Mo", "Mo", "Mo", "Mo", "Mo", "Mo", "Mo", "Mo", "Mo", "Mo", "Mo", "Mo", "Mo", "Mo", "Mo", "Mo", "Mo", "Mo", "Mo", "Mo", "Mo", "Mo"], "positions_angstrom": [[-14.288, -0.324, 5.5], [-6.363, -1.895, 5.5], [-5.072, 1.772, 6.428], [-10.917, -2.257, 6.429], [-4.537, -1.643, 6.149], [-12.741, 0.679, 6.149], [-8.908, 1.935, 6.781], [-0.813, -0.092, 6.781], [-9.426, 0.166, 6.499], [-2.361, 0.91, 6.499], [-8.408, -1.944, 7.792], [-2.968, 3.173, 7.793], [-12.737, -3.861, 8.012], [-7.499, 1.798, 8.012], [-1.18, 2.362, 8.211], [-7.583, -0.162, 8.21], [-3.961, 1.321, 7.727], [-10.369, -1.19, 7.727], [-4.291, -0.567, 7.999], [-11.852, 0.025, 8.0], [-5.011, 1.967, 9.244], [-10.742, -2.364, 9.244], [-9.138, 0.026, 9.415], [-2.234, 1.204, 9.415], [-8.635, -3.21, 9.463], [-2.185, -0.812, 9.463], [-13.212, 0.546, 9.463], [-4.98, -1.851, 9.463], [-13.529, -1.327, 9.662], [-6.443, -0.639, 9.662], [-12.654, -3.62, 10.823], [-7.352, 1.661, 10.801], [-3.998, -0.815, 10.878], [-11.772, 0.388, 10.85], [-5.05, 0.845, 10.773], [-11.575, -1.581, 10.763], [-8.04, -0.193, 10.876], [-1.558, 2.106, 10.884], [-8.439, -2.122, 11.12], [-3.129, 3.231, 11.124], [-9.333, 0.294, 12.243], [-2.022, 0.793, 12.243], [-13.699, -1.511, 12.49], [-6.786, -0.551, 12.622], [-1.78, 4.987, 12.691], [-6.492, -2.486, 12.989], [-4.51, 3.707, 12.435], [-9.2, -3.395, 12.363], [-5.162, 1.828, 12.513], [-10.813, -2.157, 12.576], [-3.996, -0.367, 13.822], [-11.997, 0.327, 13.76], [-8.291, -2.607, 13.87], [-3.38, 3.298, 13.935], [-8.601, -0.747, 13.703], [-2.003, 2.044, 13.678], [-12.208, -1.604, 13.714], [-5.722, 0.501, 13.776], [-13.137, -3.22, 14.43], [-7.079, 1.762, 14.6], [-13.973, 2.332, 16.234], [-12.031, 0.598, 15.964], [-11.827, 3.747, 16.31], [-16.255, 1.15, 16.222], [-14.18, -0.64, 16.378], [-18.422, -0.092, 16.054], [-16.403, -1.852, 15.914], [-20.69, -1.446, 16.175], [-20.335, 1.689, 16.281], [-22.856, -2.7, 15.886], [-22.586, 0.363, 16.171], [-13.908, 3.988, 18.5], [-11.911, 2.226, 18.443], [-9.971, 0.525, 18.418], [-16.126, 2.665, 18.463], [-14.108, 0.922, 18.497], [-18.3, 1.394, 18.469], [-16.346, -0.363, 18.424], [-20.475, 0.103, 18.45], [-18.494, -1.626, 18.431], [-22.65, -1.229, 18.473], [-20.71, -2.957, 18.452], [-14.027, 2.475, 20.783], [-12.044, 0.732, 20.783], [-11.844, 3.783, 20.783], [-16.211, 1.168, 20.783], [-14.228, -0.576, 20.783], [-18.394, -0.14, 20.783], [-16.411, -1.884, 20.783], [-20.578, -1.448, 20.783], [-20.377, 1.603, 20.783], [-22.761, -2.756, 20.783], [-22.561, 0.296, 20.783], [-13.927, 4.001, 23.006], [-11.944, 2.257, 23.006], [-9.961, 0.514, 23.006], [-16.11, 2.693, 23.006], [-14.127, 0.95, 23.006], [-18.294, 1.385, 23.006], [-16.311, -0.358, 23.006], [-20.477, 0.078, 23.006], [-18.494, -1.666, 23.006], [-22.661, -1.23, 23.006], [-20.678, -2.974, 23.006]]}, "structure_relaxed_by_DFT": {"cell_angstrom": [[-1.782, 4.795, 0.0], [-12.901, -4.795, 0.0], [0.0, 0.0, 28.506]], "elements": ["O", "O", "O", "O", "Li", "Li", "Ta", "Ta", "O", "O", "O", "O", "O", "O", "Li", "Li", "Ta", "Ta", "O", "O", "O", "O", "O", "O", "Li", "Li", "Ta", "Ta", "O", "O", "O", "O", "O", "O", "Li", "Li", "Ta", "Ta", "O", "O", "O", "O", "O", "O", "Li", "Li", "Ta", "Ta", "O", "O", "O", "O", "O", "O", "Li", "Li", "Ta", "Ta", "O", "O", "Mo", "Mo", "Mo", "Mo", "Mo", "Mo", "Mo", "Mo", "Mo", "Mo", "Mo", "Mo", "Mo", "Mo", "Mo", "Mo", "Mo", "Mo", "Mo", "Mo", "Mo", "Mo", "Mo", "Mo", "Mo", "Mo", "Mo", "Mo", "Mo", "Mo", "Mo", "Mo", "Mo", "Mo", "Mo", "Mo", "Mo", "Mo", "Mo", "Mo", "Mo", "Mo", "Mo", "Mo"], "positions_angstrom": [[-14.288, -0.324, 5.5], [-6.363, -1.895, 5.5], [-5.072, 1.772, 6.428], [-10.917, -2.257, 6.429], [-4.537, -1.643, 6.149], [-12.741, 0.679, 6.149], [-8.908, 1.935, 6.781], [-0.813, -0.092, 6.781], [-9.426, 0.166, 6.499], [-2.361, 0.91, 6.499], [-8.408, -1.944, 7.792], [-2.968, 3.173, 7.793], [-12.737, -3.861, 8.012], [-7.499, 1.798, 8.012], [-1.18, 2.362, 8.211], [-7.583, -0.162, 8.21], [-3.961, 1.321, 7.727], [-10.369, -1.19, 7.727], [-4.291, -0.567, 7.999], [-11.852, 0.025, 8.0], [-5.011, 1.967, 9.244], [-10.742, -2.364, 9.244], [-9.138, 0.026, 9.415], [-2.234, 1.204, 9.415], [-8.635, -3.21, 9.463], [-2.185, -0.812, 9.463], [-13.212, 0.546, 9.463], [-4.98, -1.851, 9.463], [-13.529, -1.327, 9.662], [-6.443, -0.639, 9.662], [-12.643, -3.603, 10.806], [-7.346, 1.66, 10.787], [-3.999, -0.818, 10.849], [-11.756, 0.386, 10.811], [-5.062, 0.827, 10.786], [-11.579, -1.575, 10.773], [-8.051, -0.213, 10.891], [-1.565, 2.104, 10.903], [-8.44, -2.128, 11.076], [-3.125, 3.247, 11.084], [-9.338, 0.305, 12.225], [-2.037, 0.781, 12.215], [-13.714, -1.548, 12.491], [-6.799, -0.552, 12.58], [-1.872, 4.896, 12.81], [-6.478, -2.497, 12.877], [-4.512, 3.657, 12.432], [-9.235, -3.384, 12.364], [-5.142, 1.811, 12.494], [-10.774, -2.111, 12.569], [-3.98, -0.368, 13.769], [-12.036, 0.322, 13.679], [-8.266, -2.602, 13.818], [-3.296, 3.338, 13.865], [-8.57, -0.751, 13.652], [-1.989, 2.015, 13.641], [-12.207, -1.64, 13.727], [-5.735, 0.478, 13.793], [-13.116, -3.317, 14.376], [-7.102, 1.766, 14.54], [-13.945, 2.323, 16.213], [-11.999, 0.572, 15.896], [-11.809, 3.775, 16.201], [-16.23, 1.166, 16.176], [-14.181, -0.623, 16.287], [-18.384, -0.116, 15.987], [-16.392, -1.849, 15.896], [-20.648, -1.444, 16.131], [-20.304, 1.69, 16.209], [-22.839, -2.704, 15.851], [-22.584, 0.387, 16.123], [-13.896, 3.979, 18.432], [-11.898, 2.214, 18.382], [-9.952, 0.505, 18.358], [-16.11, 2.667, 18.392], [-14.1, 0.911, 18.433], [-18.288, 1.387, 18.414], [-16.323, -0.37, 18.383], [-20.47, 0.092, 18.376], [-18.485, -1.643, 18.372], [-22.645, -1.242, 18.399], [-20.687, -2.964, 18.393], [-14.011, 2.466, 20.709], [-12.028, 0.722, 20.709], [-11.828, 3.774, 20.709], [-16.195, 1.158, 20.709], [-14.212, -0.585, 20.709], [-18.378, -0.15, 20.709], [-16.396, -1.893, 20.709], [-20.562, -1.457, 20.709], [-20.361, 1.594, 20.709], [-22.746, -2.765, 20.709], [-22.545, 0.286, 20.709], [-13.911, 3.992, 22.932], [-11.928, 2.248, 22.932], [-9.945, 0.504, 22.932], [-16.094, 2.684, 22.932], [-14.112, 0.94, 22.932], [-18.278, 1.376, 22.932], [-16.295, -0.368, 22.932], [-20.462, 0.068, 22.932], [-18.479, -1.675, 22.932], [-22.645, -1.239, 22.932], [-20.662, -2.983, 22.932]]}, "run_times": ["search of a film's placings with PET-MAD (104 atoms): 144 s on 16 vCPUs (AMD EPYC).", "r²SCAN+rVV10 relaxation of a slab, 5 runs (44 to 104 atoms): 29 to 295 s each on 16 vCPUs (AMD EPYC, Intel Xeon).", "r²SCAN+rVV10 levels of a slab (104 atoms): 73 s on 16 vCPUs (Intel Xeon)."]}